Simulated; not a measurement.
{"series": "Core levels after adsorption of Zr(NMe2)4 on β-Si₃N₄(0001)", "what_changes": "how the surface is ended", "about": "These values are gathered from the members' own records, and the series may have further members that aren't given here. A pair of members is compared in the methods that have both. The methods disagree on it if two put it in opposite orders, each by more than any stated margin, and it's otherwise too close to tell if one is within that margin. Signs are counted likewise. A percentage is null where the mean size is within the margin. Agreement between methods doesn't show that they're right.", "quantities": [{"quantity": "Zr 3d5/2 binding energy from the clean face's vacuum level, in eV", "methods_and_checks": ["Plane-wave PAW DFT in VASP 6.6.1, as the difference of total energies with and without a core hole, corrected on a surface for the hole's periodic images. Each functional takes the same structure, which r²SCAN+rVV10 in our DFT code relaxed, mostly from a learned potential's proposal. Each element's binding energies are tied to one measured line, so the functionals' agreement on their size shows little, and it's their changes between members that test them. The runs have a frozen core, and on our test molecules r²SCAN's 2p shifts of Al, Si, P and S were on average 6 to 7% larger than all-electron PySCF's, by up to 0.6 eV, and some metals' were off by as large a share or more. A small shift whose initial- and final-state parts nearly cancel can be off by a larger one. A member with unlike atoms of an element gives the sort that its note names. Unless the quantity names an element, that atom can be of another element from one member to the next, as the one that binds comes first. Outside metals each face has its own zero, its vacuum level, so a change of binding energy between faces includes that of their potentials, and spectra wouldn't show it as it stands. Members can differ in their site and coverage, and their own records have the known errors."], "members": [{"member": "bare β-Si₃N₄(0001)", "note": "3d5/2 of Zr in Zr(NMe2)4, bonded to 4 N, and to 3 N of the surface; its own record has a doubt; its sort is unchecked against measurements", "r²SCAN": 187.09, "HSE06": 187.13, "PBEsol": 186.72}, {"member": "β-Si₃N₄(0001) with 6.0 NH₂ and 6.0 NH per nm²", "note": "3d5/2 of Zr in Zr(NMe2)4 (which has no bond to the surface), bonded to 4 N; its sort is unchecked against measurements", "r²SCAN": 184.62, "HSE06": 184.62, "PBEsol": 184.31}], "agreement": {"margin": 0.1, "all methods": {"on_each_member's_sign": {"agree": 2, "disagree": 0}, "on_each_pair's_order": {"agree": 1, "disagree": 0}}, "HSE06 against r²SCAN": {"on_each_member's_sign": {"agree": 2, "disagree": 0}, "on_each_pair's_order": {"agree": 1, "disagree": 0}, "mean_difference": 0.02, "mean_absolute_difference_as_percent_of_the_mean_size": 0.0, "mean_absolute_difference_in_changes_between_members_as_percent_of_their_mean_size": 1.6}, "PBEsol against r²SCAN": {"on_each_member's_sign": {"agree": 2, "disagree": 0}, "on_each_pair's_order": {"agree": 1, "disagree": 0}, "mean_difference": -0.34, "mean_absolute_difference_as_percent_of_the_mean_size": 0.2, "mean_absolute_difference_in_changes_between_members_as_percent_of_their_mean_size": 2.4}}}, {"quantity": "shift from free Zr(NMe2)4's Zr bonded to 4 N, in eV", "methods_and_checks": ["Plane-wave PAW DFT in VASP 6.6.1, as the difference of total energies with and without a core hole, corrected on a surface for the hole's periodic images. Each functional takes the same structure, which r²SCAN+rVV10 in our DFT code relaxed, mostly from a learned potential's proposal. Each element's binding energies are tied to one measured line, so the functionals' agreement on their size shows little, and it's their changes between members that test them. The runs have a frozen core, and on our test molecules r²SCAN's 2p shifts of Al, Si, P and S were on average 6 to 7% larger than all-electron PySCF's, by up to 0.6 eV, and some metals' were off by as large a share or more. A small shift whose initial- and final-state parts nearly cancel can be off by a larger one. A member with unlike atoms of an element gives the sort that its note names. Unless the quantity names an element, that atom can be of another element from one member to the next, as the one that binds comes first. Outside metals each face has its own zero, its vacuum level, so a change of binding energy between faces includes that of their potentials, and spectra wouldn't show it as it stands. Members can differ in their site and coverage, and their own records have the known errors."], "members": [{"member": "bare β-Si₃N₄(0001)", "note": "3d5/2 of Zr in Zr(NMe2)4, bonded to 4 N, and to 3 N of the surface; counted from free Zr(NMe2)4's Zr bonded to 4 N; its own record has a doubt; its sort is unchecked against measurements", "r²SCAN": 1.87, "HSE06": 1.91, "PBEsol": 1.79}, {"member": "β-Si₃N₄(0001) with 6.0 NH₂ and 6.0 NH per nm²", "note": "3d5/2 of Zr in Zr(NMe2)4 (which has no bond to the surface), bonded to 4 N; counted from free Zr(NMe2)4's Zr bonded to 4 N; its sort is unchecked against measurements", "r²SCAN": -0.6, "HSE06": -0.6, "PBEsol": -0.62}], "agreement": {"margin": 0.1, "all methods": {"on_each_member's_sign": {"agree": 2, "disagree": 0}, "on_each_pair's_order": {"agree": 1, "disagree": 0}}, "HSE06 against r²SCAN": {"on_each_member's_sign": {"agree": 2, "disagree": 0}, "on_each_pair's_order": {"agree": 1, "disagree": 0}, "mean_difference": 0.02, "mean_absolute_difference_as_percent_of_the_mean_size": 1.6, "mean_absolute_difference_in_changes_between_members_as_percent_of_their_mean_size": 1.6}, "PBEsol against r²SCAN": {"on_each_member's_sign": {"agree": 2, "disagree": 0}, "on_each_pair's_order": {"agree": 1, "disagree": 0}, "mean_difference": -0.05, "mean_absolute_difference_as_percent_of_the_mean_size": 4.0, "mean_absolute_difference_in_changes_between_members_as_percent_of_their_mean_size": 2.4}}}, {"quantity": "N 1s binding energy from the clean face's vacuum level, in eV", "methods_and_checks": ["Plane-wave PAW DFT in VASP 6.6.1, as the difference of total energies with and without a core hole, corrected on a surface for the hole's periodic images. Each functional takes the same structure, which r²SCAN+rVV10 in our DFT code relaxed, mostly from a learned potential's proposal. Each element's binding energies are tied to one measured line, so the functionals' agreement on their size shows little, and it's their changes between members that test them. The runs have a frozen core, and on our test molecules r²SCAN's 2p shifts of Al, Si, P and S were on average 6 to 7% larger than all-electron PySCF's, by up to 0.6 eV, and some metals' were off by as large a share or more. A small shift whose initial- and final-state parts nearly cancel can be off by a larger one. A member with unlike atoms of an element gives the sort that its note names. Unless the quantity names an element, that atom can be of another element from one member to the next, as the one that binds comes first. Outside metals each face has its own zero, its vacuum level, so a change of binding energy between faces includes that of their potentials, and spectra wouldn't show it as it stands. Members can differ in their site and coverage, and their own records have the known errors."], "members": [{"member": "bare β-Si₃N₄(0001)", "note": "1s of N in Zr(NMe2)4, bonded to 2 C and Zr, and to Si of the surface; its own record has a doubt; its sort is unchecked against measurements", "r²SCAN": 404.64, "HSE06": 404.7, "PBEsol": 404.78}, {"member": "β-Si₃N₄(0001) with 6.0 NH₂ and 6.0 NH per nm²", "note": "1s of N in Zr(NMe2)4 (which has no bond to the surface), bonded to 2 C and Zr; its sort is unchecked against measurements", "r²SCAN": 402.15, "HSE06": 402.2, "PBEsol": 402.3}], "agreement": {"margin": 0.1, "all methods": {"on_each_member's_sign": {"agree": 2, "disagree": 0}, "on_each_pair's_order": {"agree": 1, "disagree": 0}}, "HSE06 against r²SCAN": {"on_each_member's_sign": {"agree": 2, "disagree": 0}, "on_each_pair's_order": {"agree": 1, "disagree": 0}, "mean_difference": 0.055, "mean_absolute_difference_as_percent_of_the_mean_size": 0.0, "mean_absolute_difference_in_changes_between_members_as_percent_of_their_mean_size": 0.4}, "PBEsol against r²SCAN": {"on_each_member's_sign": {"agree": 2, "disagree": 0}, "on_each_pair's_order": {"agree": 1, "disagree": 0}, "mean_difference": 0.145, "mean_absolute_difference_as_percent_of_the_mean_size": 0.0, "mean_absolute_difference_in_changes_between_members_as_percent_of_their_mean_size": 0.4}}}, {"quantity": "shift from free Zr(NMe2)4's N bonded to 2 C and Zr, in eV", "methods_and_checks": ["Plane-wave PAW DFT in VASP 6.6.1, as the difference of total energies with and without a core hole, corrected on a surface for the hole's periodic images. Each functional takes the same structure, which r²SCAN+rVV10 in our DFT code relaxed, mostly from a learned potential's proposal. Each element's binding energies are tied to one measured line, so the functionals' agreement on their size shows little, and it's their changes between members that test them. The runs have a frozen core, and on our test molecules r²SCAN's 2p shifts of Al, Si, P and S were on average 6 to 7% larger than all-electron PySCF's, by up to 0.6 eV, and some metals' were off by as large a share or more. A small shift whose initial- and final-state parts nearly cancel can be off by a larger one. A member with unlike atoms of an element gives the sort that its note names. Unless the quantity names an element, that atom can be of another element from one member to the next, as the one that binds comes first. Outside metals each face has its own zero, its vacuum level, so a change of binding energy between faces includes that of their potentials, and spectra wouldn't show it as it stands. Members can differ in their site and coverage, and their own records have the known errors."], "members": [{"member": "bare β-Si₃N₄(0001)", "note": "1s of N in Zr(NMe2)4, bonded to 2 C and Zr, and to Si of the surface; counted from free Zr(NMe2)4's N bonded to 2 C and Zr; its own record has a doubt; its sort is unchecked against measurements", "r²SCAN": 1.79, "HSE06": 1.83, "PBEsol": 1.77}, {"member": "β-Si₃N₄(0001) with 6.0 NH₂ and 6.0 NH per nm²", "note": "1s of N in Zr(NMe2)4 (which has no bond to the surface), bonded to 2 C and Zr; counted from free Zr(NMe2)4's N bonded to 2 C and Zr; its sort is unchecked against measurements", "r²SCAN": -0.69, "HSE06": -0.68, "PBEsol": -0.71}], "agreement": {"margin": 0.1, "all methods": {"on_each_member's_sign": {"agree": 2, "disagree": 0}, "on_each_pair's_order": {"agree": 1, "disagree": 0}}, "HSE06 against r²SCAN": {"on_each_member's_sign": {"agree": 2, "disagree": 0}, "on_each_pair's_order": {"agree": 1, "disagree": 0}, "mean_difference": 0.025, "mean_absolute_difference_as_percent_of_the_mean_size": 2.0, "mean_absolute_difference_in_changes_between_members_as_percent_of_their_mean_size": 1.2}, "PBEsol against r²SCAN": {"on_each_member's_sign": {"agree": 2, "disagree": 0}, "on_each_pair's_order": {"agree": 1, "disagree": 0}, "mean_difference": -0.02, "mean_absolute_difference_as_percent_of_the_mean_size": 1.6, "mean_absolute_difference_in_changes_between_members_as_percent_of_their_mean_size": 0.0}}}, {"quantity": "C 1s binding energy from the clean face's vacuum level, in eV", "methods_and_checks": ["Plane-wave PAW DFT in VASP 6.6.1, as the difference of total energies with and without a core hole, corrected on a surface for the hole's periodic images. Each functional takes the same structure, which r²SCAN+rVV10 in our DFT code relaxed, mostly from a learned potential's proposal. Each element's binding energies are tied to one measured line, so the functionals' agreement on their size shows little, and it's their changes between members that test them. The runs have a frozen core, and on our test molecules r²SCAN's 2p shifts of Al, Si, P and S were on average 6 to 7% larger than all-electron PySCF's, by up to 0.6 eV, and some metals' were off by as large a share or more. A small shift whose initial- and final-state parts nearly cancel can be off by a larger one. A member with unlike atoms of an element gives the sort that its note names. Unless the quantity names an element, that atom can be of another element from one member to the next, as the one that binds comes first. Outside metals each face has its own zero, its vacuum level, so a change of binding energy between faces includes that of their potentials, and spectra wouldn't show it as it stands. Members can differ in their site and coverage, and their own records have the known errors."], "members": [{"member": "bare β-Si₃N₄(0001)", "note": "1s of C in Zr(NMe2)4, bonded to 3 H and N; its own record has a doubt; its sort is unchecked against measurements", "r²SCAN": 291.27, "HSE06": 291.28, "PBEsol": 291.27}, {"member": "β-Si₃N₄(0001) with 6.0 NH₂ and 6.0 NH per nm²", "note": "1s of C in Zr(NMe2)4 (which has no bond to the surface), bonded to 3 H and N; its sort is unchecked against measurements", "r²SCAN": 289.89, "HSE06": 289.92, "PBEsol": 289.83}], "agreement": {"margin": 0.1, "all methods": {"on_each_member's_sign": {"agree": 2, "disagree": 0}, "on_each_pair's_order": {"agree": 1, "disagree": 0}}, "HSE06 against r²SCAN": {"on_each_member's_sign": {"agree": 2, "disagree": 0}, "on_each_pair's_order": {"agree": 1, "disagree": 0}, "mean_difference": 0.02, "mean_absolute_difference_as_percent_of_the_mean_size": 0.0, "mean_absolute_difference_in_changes_between_members_as_percent_of_their_mean_size": 1.4}, "PBEsol against r²SCAN": {"on_each_member's_sign": {"agree": 2, "disagree": 0}, "on_each_pair's_order": {"agree": 1, "disagree": 0}, "mean_difference": -0.03, "mean_absolute_difference_as_percent_of_the_mean_size": 0.0, "mean_absolute_difference_in_changes_between_members_as_percent_of_their_mean_size": 4.3}}}, {"quantity": "shift from free Zr(NMe2)4's C bonded to 3 H and N, in eV", "methods_and_checks": ["Plane-wave PAW DFT in VASP 6.6.1, as the difference of total energies with and without a core hole, corrected on a surface for the hole's periodic images. Each functional takes the same structure, which r²SCAN+rVV10 in our DFT code relaxed, mostly from a learned potential's proposal. Each element's binding energies are tied to one measured line, so the functionals' agreement on their size shows little, and it's their changes between members that test them. The runs have a frozen core, and on our test molecules r²SCAN's 2p shifts of Al, Si, P and S were on average 6 to 7% larger than all-electron PySCF's, by up to 0.6 eV, and some metals' were off by as large a share or more. A small shift whose initial- and final-state parts nearly cancel can be off by a larger one. A member with unlike atoms of an element gives the sort that its note names. Unless the quantity names an element, that atom can be of another element from one member to the next, as the one that binds comes first. Outside metals each face has its own zero, its vacuum level, so a change of binding energy between faces includes that of their potentials, and spectra wouldn't show it as it stands. Members can differ in their site and coverage, and their own records have the known errors."], "members": [{"member": "bare β-Si₃N₄(0001)", "note": "1s of C in Zr(NMe2)4, bonded to 3 H and N; counted from free Zr(NMe2)4's C bonded to 3 H and N (the mean of 8 such atoms, at 290.89 eV in r²SCAN, which lie from 290.81 to 290.98); its own record has a doubt; its sort is unchecked against measurements", "r²SCAN": 0.38, "HSE06": 0.36, "PBEsol": 0.41}, {"member": "β-Si₃N₄(0001) with 6.0 NH₂ and 6.0 NH per nm²", "note": "1s of C in Zr(NMe2)4 (which has no bond to the surface), bonded to 3 H and N; counted from free Zr(NMe2)4's C bonded to 3 H and N (the mean of 8 such atoms, at 290.89 eV in r²SCAN, which lie from 290.81 to 290.98); its sort is unchecked against measurements", "r²SCAN": -1.0, "HSE06": -1.0, "PBEsol": -1.04}], "agreement": {"margin": 0.1, "all methods": {"on_each_member's_sign": {"agree": 2, "disagree": 0}, "on_each_pair's_order": {"agree": 1, "disagree": 0}}, "HSE06 against r²SCAN": {"on_each_member's_sign": {"agree": 2, "disagree": 0}, "on_each_pair's_order": {"agree": 1, "disagree": 0}, "mean_difference": -0.01, "mean_absolute_difference_as_percent_of_the_mean_size": 1.4, "mean_absolute_difference_in_changes_between_members_as_percent_of_their_mean_size": 1.4}, "PBEsol against r²SCAN": {"on_each_member's_sign": {"agree": 2, "disagree": 0}, "on_each_pair's_order": {"agree": 1, "disagree": 0}, "mean_difference": -0.005, "mean_absolute_difference_as_percent_of_the_mean_size": 5.1, "mean_absolute_difference_in_changes_between_members_as_percent_of_their_mean_size": 5.1}}}]}